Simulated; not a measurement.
{"formula": "Sr2TiMoO6", "space_group": "Pmmm", "property": "Bader charges", "method": {"name": "r²SCAN+U (U = 1.4 eV on Ti and 2.7 eV on Mo), with Bader's analysis of the density", "program": "our DFT code", "known_error": "In our tests on over 100 crystals, our DFT code's and VASP's mean charges of an element differed by 0.01 e in the median, and by about 0.3 e at most, in perchlorates, where our DFT code's match a calculation with all the electrons."}, "notes": ["Sites are numbered by element in the order of the structure's list, and are given only where an element's atoms differ by 0.05 e or more.", "A Bader charge is not an oxidation state: in a salt it's usually smaller, and in an alloy it also counts how the atoms share the space.", "Our own script averages the atoms' charges, and gives any maximum of the density on a bond between two like atoms of a non-metal or metalloid to those atoms.", "Electrons between the atoms, as in an electride, count as an atom's unless the density has a maximum there.", "The remaining notes are on the crystal's structure and ground state.", "r²SCAN+U can choose the wrong magnetic order, or give one to a crystal that really has none.", "With a U, an order of the d orbitals can distort a crystal far more than it really does."], "caution": "The crystal's structure or ground state is in some doubt; see the notes after the results.", "structure": {"cell": {"a": 3.909, "b": 3.989, "c": 7.965}, "sites": [["Sr", "2q", 0, 0, 0.2404], ["Ti", "1f", 0.5, 0.5, 0], ["Mo", "1h", 0.5, 0.5, 0.5], ["O", "1b", 0.5, 0, 0], ["O", "1d", 0.5, 0, 0.5], ["O", "1e", 0, 0.5, 0], ["O", "1g", 0, 0.5, 0.5], ["O", "2t", 0.5, 0.5, 0.2428]], "relaxed_in": "r²SCAN+U (U = 1.4 eV on Ti and 2.7 eV on Mo)", "starting_structure": "a guess, made by putting other elements into another crystal's structure, and relaxing or resizing it with learned potentials"}, "values": {"mean_charges_e": {"Sr": 1.64, "Ti": 2.36, "Mo": 2.34, "O": -1.33}, "charges_of_unlike_sites_e": {"O1": -1.37, "O2": -1.32, "O3": -1.35, "O4": -1.26, "O5": -1.34}, "mean_basin_volumes_Å3": {"Sr": 15.9, "Ti": 6.7, "Mo": 9.9, "O": 12.6}}, "ground_state": {"method": "r²SCAN+U", "program": "our DFT code", "energy_above_hull_meV_per_atom": 11, "magnetic_order": "antiferromagnetic", "kind_of_order_is_decided_in_this_method": false}, "notes_on_the_results": {"notes": ["The remaining notes are on the crystal's structure and ground state.", "The crystal's structure is within 0.1 Å of space group P4/mmm.", "The crystal's relaxation began in space group P4/mmm with 10 atoms in the primitive cell, and didn't keep that symmetry.", "The magnetic order is undecided, since the states that were compared may fill their orbitals differently.", "The crystal comes out as a metal with its U, which suits insulators: a U favours moments, and an order of charges or orbitals that would open a gap can be missed."]}, "run_times": {"this_property": ["Our DFT code, r²SCAN+U single point with Bader charges (20 atoms, 400 k-points, spin-polarised): 56 s on 16 vCPUs (Intel Xeon)."]}}